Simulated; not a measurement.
{"formula": "CsBa2ReO6", "space_group": "R-3", "property": "orbital make-up of the electronic states", "method": {"name": "r²SCAN, with Löwdin's projections of the states", "program": "our DFT code", "known_error": "In our tests on 61 crystals, our DFT code and VASP agreed within 0.05 eV on a centre and 1 point on a share nine times in ten, but another choice of orbitals often changes a share by 10 to 60% of itself, and typically moves a centre by 0.1 eV, or by 0.3 for an early metal's d and 0.7 for a metal's p."}, "notes": ["Our DFT code projects the states on free atoms' orbitals, made orthogonal by Löwdin's method, and our own script averages over energy, so counts and shares are approximate.", "A shell's centre is the mean energy of the middle 80% of its filled states, over all its element's atoms, and its marks are the means around their 10% and 90% points. Its count includes its share of the bonds, so a formally empty shell has one too.", "What a shell has below the lowest energy that is counted, as in the 2s bands of N, O and F, is left out, so its count can be short.", "Energies are from the valence-band top, and states are counted down to −12 eV, or −17 for Cs 5p and Ba 5p. A shell may have gaps between its marks, so its centre is a mean and needn't be a level. Weight in a distant band can pull a mark far out, and the centre too.", "The shares of the highest filled and the lowest empty state are means over any states that are degenerate with them. Those within 0.3 eV can differ, since a flatter band nearby can outweigh that state.", "The rest of the states lies in shells that aren't named, such as most elements' outer s, or in no orbital, as between the atoms. Most metals' empty p shells aren't projected on, so their neighbours' counts and shares take in part of that weight.", "The empty d shell of Ba is projected on for the shares, and not for the counts.", "The empty d shell of Cs isn't projected on, so the other atoms' shares take in part of that weight.", "The d shell of Ba is wide enough to take in part of the neighbours' states, so its weight in the filled states can be too high.", "These states are calculated without spin–orbit coupling, which would split Ba 5p, Cs 5p and Re 5d.", "The remaining notes are on the crystal's structure and ground state.", "The gap in r²SCAN is typically 20 to 30% too narrow, by our tests."], "values": {"filled_shells": {"Cs 5p": {"electrons_per_atom": 5.9, "centre_eV": -7.2, "lower_mark_eV": -7.3, "upper_mark_eV": -5.9}, "Ba 5p": {"electrons_per_atom": 5.9, "centre_eV": -10.96, "lower_mark_eV": -11.2, "upper_mark_eV": -10.1}, "Re 5d": {"electrons_per_atom": 3.8, "centre_eV": -4.5, "lower_mark_eV": -5.0, "upper_mark_eV": -4.3}, "O 2p": {"electrons_per_atom": 5.1, "centre_eV": -1.89, "lower_mark_eV": -4.7, "upper_mark_eV": -0.3}}, "shares_within_0.3_eV_of_the_valence_band_top_percent": {"O 2p": 95, "Ba 5d": 2, "the rest": 3}, "shares_within_0.3_eV_of_the_conduction_band_bottom_percent": {"Re 5d": 52, "O 2p": 32, "Ba 5d": 9, "the rest": 7}, "shares_of_the_highest_filled_state_percent": {"O 2p": 95, "Ba 5d": 1, "the rest": 3}, "shares_of_the_lowest_empty_state_percent": {"Re 5d": 51, "O 2p": 27, "Ba 5d": 12, "the rest": 10}}, "structure": {"cell": {"a": 6.6, "c": 14.67}, "sites": [["Cs", "3a", 0, 0, 0], ["Ba", "6c", 0, 0, 0.2665], ["Re", "3b", 0, 0, 0.5], ["O", "18f", -0.0006, 0.2311, 0.4249]], "relaxed_in": "r²SCAN", "starting_structure": "a calculated one from the Alexandria database"}, "ground_state": {"method": "r²SCAN", "program": "our DFT code", "energy_above_hull_meV_per_atom": 65, "magnetic_order": "none"}, "notes_on_the_results": {"notes": ["The highest energy at which Cs 5p holds most of the states is −7.04 eV, and the next band begins 2.05 eV above that. The highest energy at which Ba 5p holds most of the states is −10.79 eV, and the next band begins 3.45 eV above that."]}, "run_times": {"this_property": ["Our DFT code, r²SCAN single point with density of states, 2 runs (10 atoms, 5×5×5 k-mesh, 11×11×11 k-mesh for the density of states): 17 to 18 s each on 16 vCPUs (Intel Xeon).", "Of these, the runs added for the analysis of the shells (methods run: r²SCAN) used 4.8 vCPU-minutes.", "Of these, the runs added for the analysis of the band edges (methods run: r²SCAN) used 4.5 vCPU-minutes.", "A calculation may also rest on runs that weren't added for it."]}}